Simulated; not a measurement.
{"formula": "LaRh2In5", "space_group": "Immm", "property": "relaxed structure and formation energy", "method": {"name": "r²SCAN", "program": "dft", "known_error": "On alloys and other crystals with few anions or none in our tests, it missed measured formation enthalpies by 0.05 eV per atom and volumes by 1.5% on average. Its competing phases and elements may have used any of our builds. Put on one zero, their energies agreed within 0.13 meV per atom in nine of ten, but about one magnetic run in fifty ended in another state."}, "notes": ["A learned potential took the relaxation's first steps, and DFT finished it. No distortion of lower symmetry was looked for, except any that an order of spins or orbitals brings, so the crystal may be unstable against one.", "The hull is built from a list of measured and predicted phases of these elements, in the same method. Most of those were relaxed by a learned potential and then loosely by DFT, which in a few left the potential's cell as it was.", "In our tests the cohesive energies of 22 transition metals missed by 0.4 eV per atom on average, and a compound carries its elements' errors in proportion.", "The states at the Fermi level are averaged over about 0.1 eV.", "A label such as In1 counts that element's sites, in the structure's order.", "The formation energy is relative to double hcp La, fcc Rh and tetragonal In.", "Our list of phases has no other structure of this formula, so none was compared."], "structure": {"cell": {"a": 4.294, "b": 7.96, "c": 10.565}, "sites": [["La", "2a", 0, 0, 0], ["Rh", "4j", 0.5, 0, 0.2534], ["In", "2d", 0.5, 0, 0.5], ["In", "8l", 0, 0.1941, 0.3456]], "relaxed_in": "r²SCAN", "before_relaxation": {"source": "a calculated one from the Alexandria database", "space_group": "Immm", "cell": {"a": 4.239, "b": 8.189, "c": 10.561}, "sites": [["La", "2a", 0, 0, 0], ["Rh", "4j", 0.5, 0, 0.2478], ["In", "2d", 0.5, 0, 0.5], ["In", "8l", 0, 0.1948, 0.3466]]}}, "values": {"formation_energy_eV_per_atom": -0.551, "energy_above_hull_meV_per_atom": 51, "cohesive_energy_eV_per_atom": 3.9, "band_gap_eV": 0.0, "states_at_fermi_level_per_eV_per_atom": 0.45, "unenhanced_sommerfeld_coefficient_mJ_per_K2_per_mol_of_atoms": 1.07, "density_g_per_cm3": 8.45, "volume_Å3_per_atom": 22.57, "magnetic_order": "none", "dimensions_of_bonding": 3, "is_polar": false, "nearest_neighbours_Å": {"Rh–In": 2.61, "La–Rh": 3.43}, "neighbours": {"La": "4 Rh at 3.43 Å and 14 In (8 at 3.63, 4 at 3.96 and 2 at 3.98 Å)", "Rh": "7 In (1 at 2.61, 2 at 2.65 and 4 at 2.82 Å) and 2 La at 3.43 Å", "In1": "2 Rh at 2.61 Å (180° apart), 8 In at 3.11 Å and 2 La at 3.98 Å", "In2": "3 Rh (1 at 2.65 and 2 at 2.82 Å), 6 In at 3.08 to 3.26 Å and 3 La (2 at 3.63 and 1 at 3.96 Å)"}, "lowest_mixture_of_other_formulas": [{"formula": "LaRhIn4", "space_group": "Cmcm", "share_of_atoms": 0.675, "formation_energy_eV_per_atom": -0.627, "structure_is_from": "Alexandria"}, {"formula": "Rh5In6", "space_group": "P-3m1", "share_of_atoms": 0.275, "formation_energy_eV_per_atom": -0.512, "structure_is_from": "our own calculations"}, {"formula": "LaRhIn2", "space_group": "Cmcm", "share_of_atoms": 0.05, "formation_energy_eV_per_atom": -0.772, "structure_is_from": "the Materials Project"}], "energy_above_that_mixture_meV_per_atom": 51}, "notes_on_the_results": {"notes": ["No lower state came from starting with parallel or opposed spins."]}, "run_times": {"relaxation_and_ground_state": ["The learned potential PET-MAD, first guess at the structure, which DFT may not use (8 atoms): 14 s on 4 vCPUs (AMD EPYC).", "r²SCAN single point, 7 runs (8 atoms): from 8 s (192 k-points, light settings) to 18 s (192 k-points, spin-polarised, light settings) on 4 vCPUs (AMD EPYC), summing to 91 s.", "r²SCAN single point, 4 runs (16 atoms, 96 k-points, spin-polarised, light settings): 8 to 12 s each on 16 vCPUs (AMD EPYC), summing to 42 s.", "r²SCAN relaxation, 2 runs (8 atoms, 288 k-points): 7 s (2 steps) and 12 s (6 steps) on 16 vCPUs (AMD EPYC).", "r²SCAN single point with band energies (8 atoms, 288 k-points, bands at 228 k-points): 12 s on 16 vCPUs (AMD EPYC).", "Together these used 26 vCPU-minutes."]}}